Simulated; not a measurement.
{"formula": "La2O2S", "space_group": "P-3m1", "property": "relaxed structure and ground state", "method": {"name": "LDA", "program": "dft", "in_general": "The crystal is relaxed with density functional theory in a plane-wave PAW code, using LDA, the local density approximation, with spin. DFT starts from a learned potential's guess (PET-MAD or PET-OMat) where that lies near the starting structure, and from the starting structure too where the guess goes far. A few collinear magnetic orders are tried wherever a moment survives, and the relaxation keeps the starting symmetry unless such an order lowers it. All this is at 0 K, for perfectly ordered crystals, without zero-point energy, spin–orbit coupling, a Hubbard U or long-range dispersion forces.", "caveats": ["Its PAW files were made for PBE, and in tests two programs' LDA formation energies typically differed by 0.01 eV per atom, and by 0.02 in oxides."]}, "structure": {"cell": {"a": 3.987, "c": 6.823}, "sites": [["La", "2d", "1/3", "2/3", 0.2795], ["O", "2d", "1/3", "2/3", 0.6285], ["S", "1a", 0, 0, 0]], "relaxed_in": "LDA", "starting_structure": "a measured one from the Crystallography Open Database", "before_relaxation": {"space_group": "P-3m1", "cell": {"a": 4.049, "c": 6.939}, "sites": [["La", "2d", "1/3", "2/3", 0.2793], ["O", "2d", "1/3", "2/3", 0.6287], ["S", "1a", 0, 0, 0]]}}, "values": {"volume_Å3_per_atom": 18.78, "density_g_per_cm3": 6.04, "formation_energy_eV_per_atom": -3.391, "band_gap_eV": 2.89, "least_direct_gap_eV": 3.08, "magnetic_order": "none"}, "measured": ["Measured at an unlisted temperature: a = 4.049 Å and c = 6.939 Å (Morosin, Acta Crystallographica B 29, 2647, 1973; COD 2106402). The relaxed volume is 4.7% smaller. In the measured cell, the relaxed fractional coordinates put every atom within 0.01 Å of its measured place."], "notes_on_the_results": {"notes": ["Relaxed La₂O₂S: space group P-3m1, 5 atoms in the primitive cell, 18.78 Å³ per atom, 6.04 g/cm³", "Neighbours: La has 4 O (1 at 2.38 and 3 at 2.39 Å) and 3 S at 2.99 Å. O has 4 La (1 at 2.38 and 3 at 2.39 Å). S has 6 La at 2.99 Å. The shortest La–La distance is 3.79 Å.", "Formation energy: −3.391 eV per atom, from double hcp La (space group P6_3/mmc), O₂ molecules and orthorhombic S₈ (space group Fddd).", "Magnetism: no moments survive from a start with parallel spins.", "Band gap (LDA): 2.89 eV, indirect, from A to K. The least direct gap is 3.08 eV, at Γ."]}, "run_times": {"this_calculation": ["LDA single point, 2 runs (5 atoms): 4 s (144 k-points, spin-polarised) and 5 s (450 k-points) on 4 vCPUs (Intel Xeon).", "LDA relaxation (5 atoms, 144 k-points, 6 steps): 6 s on 4 vCPUs (Intel Xeon).", "LDA single point with band energies, 4 runs (5 atoms, 144 k-points): from 3 s (bands at 4 k-points) to 5 s (bands at 77 k-points) on 4 vCPUs, summing to 16 s.", "Together these used 2.1 vCPU-minutes."]}}